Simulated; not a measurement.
{"film": "amorphous In–Ga–Zn oxide (In:Ga:Zn = 4:2:3)", "defect": "an oxygen vacancy", "series": "Oxygen vacancies in amorphous In–Ga–Zn oxide (In:Ga:Zn = 4:2:3), from site to site", "method": "Plane-wave PAW DFT in our DFT code, at the one k-point (¼, ¼, ¼) and at the film's own fixed lattice. r²SCAN found the structures, with the middle of a smooth cutoff at 330 eV in the searches and then at 540 eV. HSE06, DD-PBE0 and HISS are single points at those structures, at 510 eV. DD-PBE0 has 1/ε∞ = 0.267 of exact exchange, by the film's calculated ε∞, and HISS is a double range-separated hybrid. An even number of electrons was relaxed without spin, and then tested for a lower magnetic state in r²SCAN, but in the hybrids only at saddles with a narrow gap. \"HSE06, relaxed\" is no single point, but has each structure converged again in HSE06. At each charge DFT relaxed starting structures about the site, and for a full shell that stayed there a learned potential proposed more. The lowest form at the site was taken, which needn't be the lowest in the cell. Where hops were searched, it then settled, step by step, into any lower minimum that it reaches with its electrons kept, either over less than 0.2 eV or, if that minimum is no hop away, by a way no higher than its lowest hop. Values are for the settled form unless they say otherwise. A vacancy lies at that O site of the perfect film which is left over when all O are matched to those by the least movement, so it can move while trapped electrons stay on some of the same metals. An ionised one often settles at another site, and its main level then includes that move. Annealing, which wasn't done, would let an ionised one find lower sites and the glass close up further about it, and so raise its levels. A formation energy has the Fermi level at the conduction edge, counts O from ½O₂ and H from ½H₂ at rest, and has Kumagai and Oba's correction for a charge's images. A level (q/q′) is the Fermi level at which those charges tie. Levels are counted from the same method's conduction edge in the perfect cell, with its atoms at rest, so a negative one is in the gap and a positive one in the band. That edge is at Γ, from a 2×2×2 mesh. Electrons that spread over more than a quarter of the atoms are the band's, and give no value. Atoms' shares and charges, lengths and harmonic wavenumbers are r²SCAN's. A free energy adds the ideal gas and three modes for each atom that comes or goes, and no other change in the film's vibrations or edges. To see whether the glass itself had relaxed, each full shell's form was undone, with any missing O put back in the best of up to 25 holes. A form one hop away wasn't, and may include such a gain. It's the end of one of the lowest few hops, and others may end lower. In, Ga and Zn count as bonded to O within 2.65, 2.35 and 2.5 Å, and to H within 2.45, 2.2 and 2.25. A bond to O is broken or made if it passes that by 0.15 Å on both sides. Coordinates are in Å from the O, the vacant site, the H or the middle of two H.", "film's_making": "The film is modelled by 6 cubic, periodic and stoichiometric cells of 168 atoms, with no surface and no hydrogen of their own. A learned potential cooled each from a melt, at 10 K/ps from 1,900 to 700 K, at no pressure. 2 more of this film's cells were dropped for beginning to crystallise. r²SCAN relaxed the cells to zero pressure, though a cube keeps a shear stress of about 1 GPa, and aged them: it put a vacancy (neutral, and +2) or a proton at each O, or a hydride beside each metal atom, relaxed, undid that and relaxed again, and kept any form that was over 0.04 eV lower with no O–O or metal–metal bond. A wider search can still find lower ones. A sputtered or ALD film isn't made so, and its structure may differ.", "known_errors": "At 34 sites r²SCAN's search was repeated with twice the effort and another seed. Of their 60 forms, 49 kept their energy within 0.05 eV. Seven came out lower, by up to 0.4 eV (about 30% of r²SCAN's gap), and four higher, by up to 0.75. Forms in five compositions were relaxed again in cells eight times as large, in r²SCAN at the lower cutoff and with no new search. Some bare vacancies then gave their electrons to the band, and fell by 0.4 to 1.5 eV (30% of r²SCAN's gap or more), so the small cell can hold forms that a film wouldn't. They were all three neutral ones whose filled level lay within 0.3 eV of the conduction edge, three of 13 from there to 0.7, and seven of nine at +1 within 0.6, but none of 13 deeper forms. With electrons kept at the defect, 39 levels moved by 0.05 eV (root mean square; 4% of that gap), and 81 formation energies by 0.06, but 20 others, in which more than five atoms move over 0.5 Å, by 0.18 (15%). At the same structures, 16 r²SCAN levels differed in VASP by 0.04 eV, and 40 formation energies by 0.07 (root mean squares; 3 and 5% of the gap). From each method's conduction edge, 29 levels lay on average 0.57 eV higher in r²SCAN than in the RPA with G₀W₀'s edge, and 0.40 higher in HSE06 (19 and 14% of G₀W₀'s gap). DD-PBE0's and HISS's differed from the RPA's by 2 and 5% of it (root mean squares), though their gaps are 17% wider. Where the ionised vacancy barely stays at its site, how far it settles depends on the search. ", "lab_check": "We found no measured thermodynamic level or formation energy of this defect in an amorphous film, so those and their trends with composition are unchecked. In crystalline ZnO, each method makes the vacancy deep, with no stable +1 charge, as is observed. Its filled level's depth there was 32% (1.0 eV) less than its absorption peak's energy in HSE06, which misses our bar of 0.8 eV, and 9 to 11% less in DD-PBE0 and HISS. With no bar set, 53 neutral vacancies' filled levels in amorphous InGaZnO₄ were compared with the mean optical depths of states in two sorts of transistor, which were put down to vacancies only by comparison with DFT. On average HSE06's were 17 and 31% too shallow, DD-PBE0's 36 and 13% too deep, and HISS's within 15%. HSE06's gap of amorphous InGaZnO₄ is 21% under measured ones, and DD-PBE0's and HISS's are 8 to 9% over.", "cell": {"atoms": "In32 Ga16 Zn24 O96", "side_Å": 12.91, "film's_density_g/cm³": 6.04}, "site": "cell 5, site 95 (In2Zn2), an O that was chosen at random, apart from its cell's others", "that_O_in_the_perfect_film": {"its_metals_(and_how_many_O_each_has)": "Zn at 1.92 Å (4 O), Zn at 2.01 Å (5 O), In at 2.18 Å (6 O), In at 2.27 Å (6 O)", "Bader_charge_e": -1.27, "electron's_potential_energy_over_the_mean_at_O_eV": -0.09, "atoms_within_3.5_Å_xyz": "O 0.00 0.00 0.00; Zn 1.79 0.66 0.20; Zn -0.16 -1.97 -0.37; In -0.92 0.30 1.95; In -0.62 0.39 -2.15; O 0.48 -2.39 1.50; O -0.02 2.41 -1.55; O -1.94 2.18 0.78; O -1.35 -1.81 -2.18; O 1.35 0.15 -2.85; O -2.81 -0.36 1.46; O 2.95 -0.79 1.13; Ga -0.84 3.30 -0.18; O 0.42 1.43 3.07; O -2.68 0.92 -1.92; O -1.77 -2.97 0.36"}, "cell's_gap_eV": {"r²SCAN": 1.12, "HSE06": 2.2, "DD-PBE0": 3.06, "HISS": 3.15, "HSE06, relaxed": 2.27}, "calculated_static_permittivity_in_the_correction": 13.1, "charges": [{"charge": "+2", "starting_structures": "23, of which 23 went to another place or bonding", "has_settled_at_another_O_site": {"its_metals_(and_how_many_O_each_has)": "Ga at 1.81 Å (4 O), Zn at 1.92 Å (4 O), Zn at 1.94 Å (5 O)", "Bader_charge_e": -1.28, "electron's_potential_energy_over_the_mean_at_O_eV": 0.52}, "from_the_chosen_site_Å": 3.59, "film's_change": {"furthest_move": "O by 2.84 Å", "move_over_0.5_Å": "3 O", "bonds_broken": "2 In–O and 2 Ga–O", "bonds_made": "3 In–O, 2 Ga–O and 1 Zn–O"}, "atoms_within_3.5_Å_xyz": "Zn -1.21 1.28 0.95; O -1.78 0.67 -0.85; O -0.04 0.20 2.09; Ga -0.94 -0.75 -1.74; Zn 1.33 -1.31 1.46; O 0.75 -1.40 -1.89; O 0.29 -2.67 0.73; O -2.14 -2.11 -1.27; O -2.78 0.35 1.70; O 1.98 1.08 -2.43; O 2.82 -1.88 0.19", "formation_energy_eV": {"r²SCAN": 1.97, "HSE06": 2.08, "DD-PBE0": 2.83, "HISS": 3.01, "HSE06, relaxed": 2.14}, "of_which_the_images'_correction_in_r²SCAN_eV": 0.45}, {"charge": "+1", "starting_structures": "2, of which 2 gave electrons to the conduction band", "no_form": "r²SCAN found none here, and the hybrids weren't tried."}, {"charge": "0", "starting_structures": "34, of which 9 gave electrons to the conduction band", "trapped_electrons": {"of_the_highest_filled_level": "Zn with 3 O has 17% (and gains 0.41 e), In with 3 O has 16% (and gains 0.58 e), Zn with 4 O has 6% (and gains 0.14 e)", "closest_of_those_metals": "Zn–In at 2.80 Å, against 3.24 in the perfect film"}, "film's_change": {"furthest_move": "In by 0.37 Å", "bonds_broken": "1 In–O"}, "atoms_within_3.5_Å_xyz": "Zn 1.68 0.67 0.30; In -0.63 0.13 1.80; Zn -0.20 -2.00 -0.47; In -0.65 0.41 -2.29; O 0.44 -2.28 1.41; O 0.04 2.31 -1.47; O -1.96 2.21 0.77; O -1.36 -1.73 -2.13; O -2.69 -0.31 1.55; O 1.34 0.12 -2.86; O 2.92 -0.77 1.13; Ga -0.84 3.29 -0.17; O -2.67 0.93 -1.91; O -1.79 -2.95 0.35; O 0.42 1.44 3.14", "trapped_electrons'_Kohn–Sham_level_eV": {"r²SCAN": -0.56, "HSE06": -1.11, "DD-PBE0": -1.87, "HISS": -1.58, "HSE06, relaxed": -1.18}, "formation_energy_eV": {"r²SCAN": 4.02, "HSE06": 3.8, "DD-PBE0": 3.85, "HISS": 4.28, "HSE06, relaxed": 3.79}}], "level_(+2/0)_from_the_conduction_edge_eV": {"r²SCAN": 1.02, "HSE06": 0.86, "DD-PBE0": 0.51, "HISS": 0.64, "HSE06, relaxed": 0.83}, "stable_charge_at_the_conduction_edge,_before_any_hop": {"r²SCAN": "+2", "HSE06": "+2", "DD-PBE0": "+2", "HISS": "+2", "HSE06, relaxed": "+2"}, "those_methods_agree_on_it": true, "note_on_the_runs": "A run of rough relaxations has up to four, with the time of all and the steps of the longest.", "run_times": ["rough r²SCAN relaxations of a search, in our DFT code, 21 runs (167 to 168 atoms): 48 to 513 s each on 8 vCPUs (AMD EPYC).", "relaxations with a learned potential, and not DFT (167 atoms): 6 s on one shared H100.", "r²SCAN relaxation and single point, in our DFT code, 3 runs (167 to 168 atoms): 199 to 261 s each on 8 vCPUs (AMD EPYC).", "single points in HSE06, DD-PBE0, HISS, with the search for lower states, in our DFT code, 3 runs (167 to 168 atoms): 39 to 76 s each on one H200.", "HSE06 relaxation and single point, in our DFT code, 3 runs (167 to 168 atoms): 20 to 23 s each on one H200.", "the molecule O₂ in each method, in our DFT code (2 atoms): 291 s on 8 vCPUs (AMD EPYC).", "r²SCAN force constants by finite differences, in our DFT code (168 atoms): 275 s on 8 vCPUs (AMD EPYC).", "single points in r²SCAN, HSE06, DD-PBE0, HISS, with the search for lower states, in our DFT code (168 atoms): 124 s on one H200.", "single points in HSE06, with the search for lower states, in our DFT code (168 atoms): 43 s on one H200."]}